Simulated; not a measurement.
{"formula": "KBiF6", "space_group": "Ia-3", "property": "refractive index and optical absorption", "method": {"name": "r²SCAN by independent particles, moved to HSE06's gap, without excitons, local fields, phonons or spin–orbit coupling", "program": "dft", "known_error": "In our tests on 54 crystals with direct gaps over 1.2 eV, it missed the refractive index measured below the gap by 3% on average, while Abbe numbers were about a quarter too high, and absorption near the edge was often only half the measured."}, "notes": ["If p, d or f levels of Bi form a band edge, spin–orbit coupling mixes them, which can brighten a weak or forbidden transition, though not one that parity forbids.", "The onsets rest on HSE06's gap, which is too narrow in such halides, and leave out excitons, which lower a real edge and so take back part of that error. In our tests on five, that gap lay from 1.5 eV under the measured edge of absorption to 0.3 above it.", "The remaining notes are on the crystal's structure and ground state.", "The gap of a halide in r²SCAN is typically 25 to 35% too narrow, by our tests."], "structure": {"cell": {"a": 10.32}, "sites": [["K", "8a", 0, 0, 0], ["Bi", "8b", 0.25, 0.25, 0.25], ["F", "48e", 0.1014, 0.14, 0.3093]], "relaxed_in": "r²SCAN", "starting_structure": "a calculated one from the Materials Project"}, "values": {"refractive_index_at_long_wavelengths": 1.48, "electronic_permittivity": 2.2, "refractive_index_at_589_nm": 1.5, "abbe_number": 45, "onset_of_direct_absorption_at_1_per_μm_eV": 5.67, "onset_above_band_gap_eV": 0.27, "onset_of_direct_absorption_at_10_per_μm_eV": 5.86, "direct_absorption_at_589_nm_per_μm": 0, "efficiency_of_an_ideal_solar_cell_0.5_μm_thick_by_direct_absorption_percent": 0.0}, "ground_state": {"method": "r²SCAN", "program": "dft", "energy_above_hull_meV_per_atom": 0, "magnetic_order": "none"}, "notes_on_the_results": {"notes": ["Every transition is moved up by 1.47 eV, which makes the least direct gap 5.48 eV, as in HSE06. The band gap in HSE06 is 5.40 eV, and without phonons nothing is absorbed between the two.", "The transition across r²SCAN's least direct gap, at Γ, is forbidden or nearly so: its Kane energy 2|p|²/m is under 0.01 eV. The first transition at that point whose mean Kane energy is 1 eV or more lies 0.25 eV higher.", "Up to 12 eV, the mean ε₂, smoothed, has peaks of 1.9 at 6.2 eV and 8.2 at 8.7 eV."]}, "run_times": {"this_property": ["HSE06 single point with band energies (32 atoms, 3×3×3 k-mesh, bands at 3 k-points): 68 s on 16 vCPUs (AMD EPYC).", "r²SCAN single point with independent-particle optics, 2 runs (32 atoms, 32 k-points): 26 s (1 k-point for the optics, 60 empty bands) and 11 min (110 empty bands) on 4 vCPUs (AMD EPYC).", "Together these used 64 vCPU-minutes."]}}